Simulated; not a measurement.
{"formula": "CsPHSe3", "space_group": "C2/m", "property": "electric field gradients and quadrupole couplings", "method": {"name": "r²SCAN+rVV10", "program": "dft", "known_error": "In our tests on 74 crystals, 83 quadrupole couplings of various elements lay typically 10% from the measured ones, and within 25% four times in five, though small ones can be far off."}, "notes": ["The gradients are for atoms at rest. Vzz is the tensor's principal value of largest size. A coupling is the size of eQVzz/h, for the isotope's tabulated quadrupole moment Q (Stone, IAEA, INDC(NDS)-0833, 2021). A site's number counts its element's sites in the structure's order.", "Our tests had no ²H.", "The remaining notes are on the crystal's structure and ground state.", "The gap in r²SCAN+rVV10 is typically 20 to 30% too narrow, by our tests."], "values": {"sites": {"Cs": {"Vzz_1e21_V_per_m2": 5.75, "asymmetry": 0.07, "Vzz_axis": "at 83° to its shortest bond (to Se)", "isotope": "133Cs", "quadrupole_coupling_size_MHz": 0.477, "highest_NQR_line_MHz": 0.102}, "P": {"Vzz_1e21_V_per_m2": -1.5, "asymmetry": 0.61}, "H": {"Vzz_1e21_V_per_m2": 0.35, "asymmetry": 0.23, "isotope": "2H", "quadrupole_coupling_size_MHz": 0.024, "highest_NQR_line_MHz": 0.019}, "Se1": {"Vzz_1e21_V_per_m2": 49.3, "asymmetry": 0.13}, "Se2": {"Vzz_1e21_V_per_m2": 42.4, "asymmetry": 0.77}}}, "structure": {"cell": {"a": 13.003, "b": 7.499, "c": 6.767, "beta": 98.21}, "sites": [["Cs", "4i", 0.1867, 0, 0.7156], ["P", "4i", 0.4811, 0, 0.331], ["H", "4g", 0, 0.2643, 0], ["Se", "4i", 0.3162, 0, 0.2463], ["Se", "8j", 0.0613, 0.2558, 0.2502]], "relaxed_in": "r²SCAN+rVV10", "starting_structure": "a calculated one from the Alexandria database"}, "ground_state": {"method": "r²SCAN+rVV10", "program": "dft", "energy_above_hull_meV_per_atom": 0, "magnetic_order": "none"}, "run_times": {"this_property": ["r²SCAN+rVV10 single point with electric field gradients (12 atoms, 120 k-points): 19 s on 16 vCPUs (Intel Xeon)."]}}